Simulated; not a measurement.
{"formula": "Y3Mg3IrZn2", "space_group": "P-62m", "property": "Mössbauer parameters", "of": {"nucleus": "193Ir"}, "method": {"name": "r²SCAN", "program": "dft", "known_error": "These runs use's own PAW data, which differ from the ground state's."}, "notes": ["Spin–orbit coupling is left out, which can move the gradients at and beside Ir. In our tests it moved some heavy elements' by next to nothing, and Bi's in Bi₂Se₃ by over half."], "values": {"sites": {"Ir": {"isomer_shift_mm_per_s": 1.65, "quadrupole_splitting_mm_per_s": 0.25, "Vzz_1e21_V_per_m2": 1.61, "asymmetry": 0, "Vzz_axis": "along c"}}}, "structure": {"cell": {"a": 7.305, "c": 4.326}, "sites": [["Y", "3f", 0.3993, 0, 0], ["Mg", "3g", 0.7642, 0, 0.5], ["Ir", "1a", 0, 0, 0], ["Zn", "2d", "1/3", "2/3", 0.5]], "relaxed_in": "r²SCAN", "starting_structure": "a calculated one from the Open Quantum Materials Database"}, "ground_state": {"method": "r²SCAN", "program": "dft", "energy_above_hull_meV_per_atom": 43, "magnetic_order": "none"}, "notes_on_the_results": {"notes": ["The parameters are for atoms at rest. Velocities are for the γ ray of 73 keV. The splitting has the sign of eQVzz, for the ground level's tabulated quadrupole moment Q of +751 mb (Stone, IAEA, INDC(NDS)-0833, 2021).", "At Ir, a coarser mesh of k-points changes the quadrupole splitting by 0.02 mm/s.", "By Löwdin's projections in the DFT code, Ir's d orbitals hold 8.52 electrons, and dxy + dx²−y² − (dxz + dyz)/2 − dz² is −0.09, with z along the axis of Vzz. These counts move charge from anions to cations, so they compare only between sites with like neighbours, and to about 0.03 electron. A positive imbalance makes Vzz more positive, but uneven p orbitals, which aren't counted, often outweigh it.", "The isomer shift is against Ir metal, from the density at the nucleus by a straight line that is fitted to the measured shifts of 7 sites. So few sites make the known error itself unsure, and five of them are complex ions, which we calculated in salts of our own choice."]}, "run_times": {"this_property": ["r²SCAN single point with electric field gradients (9 atoms, 2,299 k-points): 96 s on 4 vCPUs (Intel Xeon).", "r²SCAN single point with electric field gradients on a coarser k-mesh as a check (9 atoms, 1,215 k-points): 79 s on 4 vCPUs (Intel Xeon).", "r²SCAN single point (9 atoms, 588 k-points): 29 s on 4 vCPUs (AMD EPYC).", "Together these used 14 vCPU-minutes."]}}